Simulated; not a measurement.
{"formula": "NbO2", "space_group": "I4_1/a", "property": "relaxed structure and ground state", "method": {"name": "r²SCAN", "program": "dft", "in_general": "The crystal is relaxed with density functional theory in a plane-wave PAW code, using r²SCAN, a meta-GGA functional, with spin. DFT starts from a learned potential's guess (PET-MAD or PET-OMat) where that lies near the starting structure, and from the starting structure too where the guess goes far. A few collinear magnetic orders are tried wherever a moment survives, and the relaxation keeps the starting symmetry unless such an order lowers it. All this is at 0 K, for perfectly ordered crystals, without zero-point energy, spin–orbit coupling, a Hubbard U or long-range dispersion forces."}, "structure": {"origin_choice": 2, "cell": {"a": 13.728, "c": 5.99}, "sites": [["Nb", "16f", 0.114, 0.1244, 0.4737], ["Nb", "16f", 0.1251, 0.3845, 0.2205], ["O", "16f", 0.0127, 0.3743, -0.0101], ["O", "16f", 0.0258, 0.3757, 0.5032], ["O", "16f", 0.125, 0.0238, 0.7486], ["O", "16f", 0.125, 0.0129, 0.2573]], "relaxed_in": "r²SCAN", "starting_structure": "a measured one from the Crystallography Open Database", "before_relaxation": {"space_group": "I4_1/a", "origin_choice": 2, "cell": {"a": 13.7, "c": 5.987}, "sites": [["Nb", "16f", 0.118, 0.125, 0.483], ["Nb", "16f", 0.125, 0.383, 0.234], ["O", "16f", 0.014, 0.37, 0.001], ["O", "16f", 0.029, 0.375, 0.501], ["O", "16f", 0.124, 0.03, 0.743], ["O", "16f", 0.132, 0.016, 0.253]]}}, "values": {"volume_Å3_per_atom": 11.76, "density_g_per_cm3": 5.88, "formation_energy_eV_per_atom": -2.789, "cohesive_energy_eV_per_atom": 6.83, "band_gap_eV": 0.71, "least_direct_gap_eV": 0.8, "magnetic_order": "none"}, "measured": ["Measured at an unlisted temperature: a = 13.700 Å and c = 5.987 Å (Arkiv foer Kemi 19, 435, 1962; COD 1538349). The relaxed volume is 0.5% larger. In the measured cell, the relaxed fractional coordinates put every atom within 0.11 Å of its measured place."], "notes_on_the_results": {"notes": ["Relaxed NbO₂: space group I4_1/a, 48 atoms in the primitive cell, 11.76 Å³ per atom, 5.88 g/cm³", "Neighbours: Nb1 has 6 O at 1.93 to 2.15 Å and 1 Nb at 2.68 Å [NbO₆ octahedron, uneven bonds, angles 80 to 100°]. Nb2 has 6 O at 1.92 to 2.18 Å and 1 Nb at 2.68 Å [NbO₆ octahedron, uneven bonds, angles 78 to 98°]. O1 has 3 Nb (1 at 2.01, 1 at 2.04 and 1 at 2.08 Å). O2 has 3 Nb (1 at 1.93, 1 at 2.14 and 1 at 2.18 Å). O3 has 3 Nb (1 at 1.92, 1 at 2.15 and 1 at 2.18 Å). O4 has 3 Nb (1 at 2.01, 1 at 2.05 and 1 at 2.06 Å).", "Formation energy: −2.789 eV per atom, from bcc Nb (space group Im-3m) and O₂ molecules.", "Cohesive energy: 6.83 eV per atom, from free atoms. The elements' own are Nb 6.43, O 2.84. The calculated values leave out spin–orbit coupling, which lowers the cohesive energy of this crystal by 0.03 eV per atom, to 6.80. That estimate has only the changes in the elements' own cohesive energies.", "Magnetism: no moments. No lower state came from starting with parallel or opposed spins.", "Band gap (r²SCAN): 0.71 eV, indirect, from a point near k = (0, 0, 0.52) to Γ. The least direct gap is 0.80 eV, at Γ. Here k is in the reciprocal axes of the conventional cell."]}, "run_times": {"this_calculation": ["The learned potential PET-MAD, first guess at the structure, which DFT may not use (48 atoms): 16 s on 4 vCPUs (Intel Xeon).", "r²SCAN single point, 4 runs (48 atoms): from 18 s (96 k-points) to 1.7 min (24 k-points, spin-polarised, light settings) on 16 vCPUs, summing to 2.8 min.", "r²SCAN single point (48 atoms, 24 k-points, light settings): 16 s on 4 vCPUs (AMD EPYC).", "r²SCAN relaxation (48 atoms, 45 k-points, 7 steps): 54 s on 16 vCPUs (AMD EPYC).", "r²SCAN single point with band energies, 2 runs (48 atoms, 48 k-points): 13 s (bands at 9 k-points) and 23 s (bands at 35 k-points) on 16 vCPUs (AMD EPYC).", "Together these used 71 vCPU-minutes."]}}